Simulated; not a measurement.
{"formula": "V3WCr2", "space_group": "P4/mmm", "property": "electric field gradients and quadrupole couplings", "method": {"name": "r²SCAN", "program": "dft", "known_error": "In our tests on 74 crystals, none a known magnet or with a U, 83 quadrupole couplings lay typically 10% from the measured ones, but small ones can be far off, and in four salts with nearly degenerate d orbitals Fe's Mössbauer splittings were mostly 1.6 to 3 times too large."}, "notes": ["Spin–orbit coupling is left out, which can move the gradients at and beside W. In our tests it moved some heavy elements' by next to nothing, and Bi's in Bi₂Se₃ by over half.", "The gradients are those of the magnetic state, whose order, uneven filling of the orbitals or slight distortion can give a site a gradient or an asymmetry that the structure's symmetry forbids. An NQR line leaves out the hyperfine field of that order, which would split it.", "The remaining notes are on the crystal's structure and ground state.", "r²SCAN puts the magnetic metals Cr, Fe and Co too low in energy beside many of their compounds, so one that has been made can seem unstable, most of all where that element is among its competing phases.", "r²SCAN can give a metal moments that are too large, or that the real one lacks, and can choose the wrong order."], "caution": "Some of these results are doubtful; see the notes after them.", "structure": {"cell": {"a": 2.988, "c": 8.959}, "sites": [["V", "1a", 0, 0, 0], ["V", "2g", 0, 0, 0.3239], ["W", "1d", 0.5, 0.5, 0.5], ["Cr", "2h", 0.5, 0.5, 0.163]], "relaxed_in": "r²SCAN", "starting_structure": "a calculated one from the Alexandria database"}, "values": {"sites": null}, "ground_state": {"method": "r²SCAN", "program": "dft", "energy_above_hull_meV_per_atom": 42, "magnetic_order": "antiferromagnetic"}, "notes_on_the_results": {"notes": ["The gradients are for atoms at rest. Vzz is the tensor's principal value of largest size, in 10²¹ V/m², and η its asymmetry. C_Q is the size of eQVzz/h, for ⁵¹V, which has spin 7/2 and Q = −52 mb (Stone, IAEA, INDC(NDS)-0833, 2021). A site's number counts its element's sites in the structure's order. None is given as a value, since a gradient at V didn't settle.", "The gradient at V1 didn't settle, since its Vzz of about +0.03 changes by 0.08 on a coarser mesh of k-points.", "At V2, Vzz = +0.24 along c and η = 0, so ⁵¹V has C_Q = 0.298 MHz and its highest NQR line at 0.064 MHz. A coarser mesh of k-points changes it by 7%.", "By Löwdin's projections, V2's d orbitals hold 3.96 electrons, and dxy + dx²−y² − (dxz + dyz)/2 − dz² is 0.00, with z along the axis of Vzz. These counts move charge from anions to cations, so they compare only between sites with like neighbours, and to about 0.03 electron. A positive imbalance makes Vzz more positive, but uneven p orbitals, which aren't counted, often outweigh it.", "Vzz at other sites: W +1.08, Cr −0.20. Vzz at W is unsure, since it changes much with the k-points.", "At another element's site that isn't called unsure, a coarser mesh of k-points may change the gradient by up to a quarter, or by 0.04 × 10²¹ V/m² where it is small."]}, "run_times": {"this_property": ["r²SCAN single point with electric field gradients, 2 runs (12 atoms, spin-polarised): 44 s (576 k-points) and 72 s (1,156 k-points) on 16 vCPUs (Intel Xeon).", "r²SCAN single point (12 atoms, 576 k-points, spin-polarised): 47 s on 16 vCPUs (AMD EPYC).", "Together these used 43 vCPU-minutes."]}}